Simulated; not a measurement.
{"formula": "Nb2Ir2Au", "space_group": "P4/mbm", "property": "plasma frequency and Fermi velocity", "method": {"name": "r²SCAN", "program": "The DFT code and BoltzTraP2 26.3.1", "known_error": "In our tests on 28 metals, its plasma frequencies missed the measured ones by 13% in the median and were mostly too high, most of all in the magnets Fe and FeSn, at 1.7 and 2.6 times the measured."}, "notes": ["BoltzTraP2 interpolated the bands from 324 irreducible k-points. The sums over the Fermi surface are at 300 K, without spin–orbit coupling. The plasma frequency is Drude's, unscreened. All electrons are taken to have one mean free path λ, which isn't calculated. Correlations that make electrons heavier are left out."], "structure": {"cell": {"a": 7.602, "c": 2.923}, "sites": [["Nb", "4g", 0.1643, 0.6643, 0], ["Ir", "4h", 0.3682, 0.8682, 0.5], ["Au", "2b", 0, 0, 0.5]], "relaxed_in": "r²SCAN", "starting_structure": "a calculated one from the Alexandria database"}, "values": {"plasma_frequency_eV": 4.5, "rms_fermi_velocity_1e5_m_per_s": 4.42, "resistivity_times_mean_free_path_1e-16_ohm_m2": 12.1, "lowest_plasma_frequency_eV": 4.34, "highest_plasma_frequency_eV": 4.79, "resistivity_times_mean_free_path_along_best_axis_1e-16_ohm_m2": 9.21, "resistivity_times_mean_free_path_along_worst_axis_1e-16_ohm_m2": 14.3}, "ground_state": {"method": "r²SCAN", "program": "dft", "energy_above_hull_meV_per_atom": 44, "magnetic_order": "none"}, "notes_on_the_results": {"notes": ["The plasma frequency is 4.34 eV in the ab plane and 4.79 along c, with a root mean square of 4.50. On their own k-mesh, these sums have 0.67 states per eV and atom at the Fermi level.", "The resistivity times λ is 14.3 × 10⁻¹⁶ Ω m² in the ab plane and 9.21 along c, with a harmonic mean of 12.1."]}, "run_times": {"this_property": ["r²SCAN single point with band energies (10 atoms, 252 k-points, bands at 60 k-points): 19 s on 4 vCPUs (Intel Xeon).", "r²SCAN single point with band energies, 4 runs (10 atoms, 252 k-points): from 7 s (bands at 138 k-points) to 16 s (bands at 320 k-points) on 16 vCPUs (AMD EPYC), summing to 42 s.", "BoltzTraP2, band interpolation and Boltzmann transport, 3 runs (10 atoms, 9 bands): from 6 s (60 irreducible k-points) to 8 s (138 irreducible k-points) on 4 vCPUs (Intel Xeon), summing to 20 s.", "Together these used 14 vCPU-minutes."]}}